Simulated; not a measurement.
{"formula": "MgSn(CO3)2", "space_group": "R-3", "property": "electric field gradients and quadrupole couplings", "method": {"name": "r²SCAN", "program": "dft", "known_error": "In our tests on 74 crystals, 83 quadrupole couplings of various elements lay typically 10% from the measured ones, and within 25% four times in five, though small ones can be far off."}, "notes": ["The gradients are for atoms at rest. Vzz is the tensor's principal value of largest size. A coupling is the size of eQVzz/h, for the isotope's tabulated quadrupole moment Q (Stone, IAEA, INDC(NDS)-0833, 2021).", "Spin–orbit coupling is left out, which can move the gradients at and beside Sn. In our tests it moved some heavy elements' by next to nothing, and Bi's in Bi₂Se₃ by over half.", "The remaining notes are on the crystal's structure and ground state.", "The gap in r²SCAN is typically 20 to 30% too narrow, by our tests."], "caution": "Some of these results are doubtful; see the notes after them.", "values": {"sites": {"Mg": {"Vzz_1e21_V_per_m2": 0.012, "asymmetry": 0.0, "Vzz_axis": "along c", "isotope": "25Mg", "quadrupole_coupling_size_MHz": 0.058, "highest_NQR_line_MHz": 0.017}, "Sn": {"Vzz_1e21_V_per_m2": -2.87, "asymmetry": 0.0}, "C": {"Vzz_1e21_V_per_m2": 2.94, "asymmetry": 0.0}, "O": {"Vzz_1e21_V_per_m2": 11.9, "asymmetry": 0.95, "isotope": "17O", "quadrupole_coupling_size_MHz": 7.39, "highest_NQR_line_MHz": 1.97}}}, "structure": {"cell": {"a": 4.903, "c": 16.439}, "sites": [["Mg", "3a", 0, 0, 0], ["Sn", "3b", 0, 0, 0.5], ["C", "6c", 0, 0, 0.2607], ["O", "18f", 0.0484, 0.4358, 0.4074]], "relaxed_in": "r²SCAN", "starting_structure": "a calculated one, made by putting other elements into a structure from the Materials Project or the Crystallography Open Database and relaxing it with the learned potential PET-OMat"}, "ground_state": {"method": "r²SCAN", "program": "dft", "energy_above_hull_meV_per_atom": 101, "magnetic_order": "none"}, "notes_on_the_results": {"notes": ["Where the asymmetry is near 1, Vzz's sign and axis say little."]}, "run_times": {"this_property": ["r²SCAN single point with electric field gradients (10 atoms, 432 k-points): 8 s on 4 vCPUs (AMD EPYC)."]}}